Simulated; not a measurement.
{"material": "amorphous SiO₂/largely crystalline HfO₂ with an oxide layer of Ti", "family": "dipole layers between amorphous silica and largely crystalline hafnia", "design": {"dopant": "Ti", "codopant": null, "share": 50}, "added_cations_1e14_per_cm2": {"Ti": 7.26}, "method": "Learned potentials made this structure. NEP89 quenched the two films, and PET-MAD relaxed them, and then, with every mass set to 25 u, melted the middle of the stack at 5000 K, held it at 3200 K for 4.5 ps, cooled it to 1400 K in 9 ps and then to 100 K, and relaxed it. r²SCAN at 500 eV (PAW, Γ point, dipole correction) then relaxed it for up to 12 steps, towards 0.12 eV/Å. Atoms tagged 0 stayed where the potentials put them, and those tagged 2 moved as one body. The undoped stacks' and crystalline oxides' values were calculated beforehand in the DFT code, with the same PAW files. A threshold shift is the vacuum step of a blank, which is the same stack with a layer of HfO₂, less this stack's.", "check_against_measurements": "This method missed its check: for six elements, differences between mean shifts were 0.32 V off, where 0.25 was allowed and predicting no change gives 0.44. That supports a large change's direction, and not its size. The other quantities are unchecked. Measured with Ti alone, in other stacks: about +0.25 V for 1 nm of its oxide (Maeng et al., Applied Physics Letters 96, 082905, 2010).", "limits": "There is no silicon channel, gate metal or fixed charge, and the layer was put at the interface by hand. The potentials have no explicit long-range electrostatics. PET-MAD's energies favour large dipoles more than r²SCAN's do, so it probably exaggerates differences between layers. The slab's free faces can set its gap. The melt's height is fixed by an assumed volume for each oxide, which the added thickness mostly repeats.", "note": "This is one small glass. Its step scatters from glass to glass by 0.6 to 1.2 V, depending on the layer, so only the mean of many is a prediction. A state's shares are as the DFT code divides it among the atoms, and another division would give other shares.", "zero_of_the_shifts": "The blank only adds HfO₂ to HfO₂, which should shift nothing, yet its vacuum step lies 0.26 ± 0.05 V from that of the stack with no layer, for an unknown cause. So the zero of these shifts is unsure by about that much, and those from the blank were mostly more negative than the measured ones. This layer's mean shift is negative from the blank and positive from the stack with no layer, so the calculation doesn't show which way it moves a threshold.", "threshold_shift_of_all_cells_V": {"mean": -0.029, "standard_error": 0.062, "cells": 127, "mean_from_the_stack_with_no_layer": 0.234}, "r2SCAN": {"vacuum_step_hafnia_less_silica_eV": -1.971, "slab_gap_eV": 3.115, "highest_filled_state_shares": {"O": 0.95, "Si": 0.02, "Hf": 0.0, "Ti": 0.02}, "lowest_empty_state_shares": {"O": 0.2, "Si": 0.0, "Hf": 0.02, "Ti": 0.77}, "threshold_shift_V": 0.353, "largest_force_left_eV_per_angstrom": 0.22, "dopants": {"Ti": {"effective_coordination_number": 4.37, "oxygen_bond_angstrom": 1.868, "share_of_its_oxygens_on_Si": 0.29, "share_of_its_oxygens_on_Hf": 0.57}}, "Si_O_Si_bridges": 42, "oxygens_on_one_Si": 12, "O_O_bonds": 0}, "structure_from_the_learned_potentials": {"cell_angstrom": [10.5, 10.5, 29.0], "elements": "O O O O Si O Si O O O O O Si O O Si Si Si O Si Si O O O Si O Si O O Si O O O Si O O O O O Si Si O O Si O O O O O Si Si O O O O O O Si Si O Si O O O Si Si O O Si O O Si O O Hf Hf O O O O O O O O O Hf Hf O Hf O Hf Hf Hf Hf O O Hf O Hf O O O O O O O O Hf Hf O Hf Hf Hf O O O Hf O O O O O O Hf O Hf O O O O O O Hf Hf O O O Hf O O O O Hf Hf Ti O O Ti O Ti O O Ti O Ti O Ti O O O O O O O O Ti O Ti", "tags": "101100001101111010111001000011101101111100010001011101000000111001010010112112121122211212111222212212111212222211222221211211111212212111122212111111111111111111111111", "positions_angstrom": [[2.639, 7.353, 10.63], [8.443, 6.073, 7.844], [5.824, 3.53, 10.6], [4.468, 8.705, 9.535], [9.724, 2.888, 8.325], [2.887, 0.908, 8.03], [4.263, 3.494, 6.997], [10.034, 6.24, 5.834], [0.822, 9.173, 10.116], [0.098, 1.085, 17.929], [4.219, 4.968, 6.331], [6.559, 7.903, 14.292], [3.454, 1.799, 9.313], [4.992, 6.183, 10.418], [9.823, 5.84, 13.07], [7.697, 0.242, 5.855], [1.414, 2.506, 11.685], [8.454, 5.959, 6.211], [0.367, 7.207, 14.922], [10.16, 5.013, 11.718], [1.607, 3.973, 16.57], [3.634, 6.554, 8.192], [2.22, 6.694, 6.028], [10.478, 1.717, 11.692], [1.938, 1.7, 6.943], [7.77, 4.581, 5.62], [6.352, 8.117, 6.114], [4.83, 7.526, 5.97], [9.019, 3.874, 11.519], [5.209, 9.856, 10.421], [7.711, 1.788, 11.917], [3.028, 2.708, 6.241], [8.912, 8.788, 9.016], [8.94, 5.562, 9.306], [8.655, 2.882, 7.138], [9.092, 2.016, 9.551], [7.469, 5.483, 9.972], [9.905, 6.144, 10.521], [2.276, 2.246, 10.343], [9.048, 2.274, 11.162], [7.491, 9.409, 8.498], [9.236, 10.458, 5.411], [0.541, 7.594, 7.929], [2.432, 0.23, 13.355], [6.641, 9.567, 5.382], [3.904, 3.24, 8.59], [10.012, 4.357, 8.96], [6.717, 9.91, 9.822], [6.643, 8.289, 7.697], [3.948, 7.178, 9.672], [6.149, 5.132, 10.826], [2.411, 9.764, 12.042], [7.672, 0.173, 7.489], [0.798, 7.805, 12.393], [0.144, 10.117, 7.696], [0.609, 8.67, 5.528], [5.844, 3.1, 6.826], [0.024, 8.908, 8.777], [0.727, 7.261, 6.328], [7.322, 1.73, 5.303], [10.184, 7.378, 13.447], [7.92, 7.093, 18.086], [1.055, 4.124, 11.81], [1.306, 0.767, 5.771], [0.179, 10.134, 6.066], [1.711, 8.505, 11.295], [0.671, 2.4, 7.744], [9.055, 8.517, 13.585], [3.73, 6.478, 6.595], [7.495, 7.1, 5.568], [4.499, 0.811, 10.099], [7.357, 3.101, 6.209], [3.672, 7.461, 13.874], [1.016, 2.73, 15.714], [7.406, 7.157, 23.269], [1.372, 3.765, 19.542], [7.527, 5.29, 16.455], [8.554, 1.907, 23.697], [0.057, 9.386, 16.857], [8.88, 3.658, 21.884], [8.338, 3.378, 18.128], [2.357, 1.922, 19.72], [3.304, 5.403, 23.695], [0.906, 3.654, 21.691], [0.867, 8.906, 23.65], [1.302, 0.227, 19.414], [6.523, 7.224, 16.27], [8.555, 8.905, 23.697], [6.424, 3.642, 19.625], [6.155, 3.659, 21.684], [0.32, 0.839, 15.861], [3.991, 8.941, 18.086], [1.221, 7.073, 19.674], [7.406, 3.657, 23.271], [3.31, 8.91, 23.694], [6.114, 8.908, 23.638], [4.746, 8.909, 22.164], [2.336, 5.493, 19.657], [9.998, 8.907, 22.175], [3.309, 1.907, 23.693], [5.335, 7.277, 18.002], [3.625, 3.657, 21.876], [5.568, 3.409, 17.782], [9.049, 0.531, 15.103], [2.696, 0.169, 17.857], [3.63, 7.158, 21.884], [2.621, 3.427, 17.759], [4.745, 1.909, 22.164], [7.409, 0.156, 23.27], [0.865, 1.908, 23.652], [9.997, 1.908, 22.176], [2.159, 3.656, 23.274], [6.446, 0.1, 19.615], [2.324, 8.744, 19.41], [8.878, 7.16, 21.879], [6.109, 5.408, 23.641], [2.159, 7.157, 23.275], [6.156, 7.156, 21.682], [0.908, 7.16, 21.69], [5.19, 5.331, 20.085], [3.629, 0.16, 21.877], [10.284, 9.038, 19.858], [5.022, 1.925, 19.919], [2.164, 0.156, 23.276], [2.567, 7.711, 16.925], [6.409, 6.992, 19.65], [6.517, 2.925, 14.884], [10.278, 2.062, 20.088], [7.547, 1.87, 20.037], [0.862, 5.411, 23.642], [10.255, 5.368, 19.983], [8.552, 5.41, 23.694], [4.743, 5.406, 22.166], [3.93, 1.837, 18.09], [6.113, 1.91, 23.638], [4.968, 8.917, 19.989], [7.65, 5.284, 19.707], [9.035, 5.314, 18.229], [7.509, 8.842, 19.797], [8.882, 0.157, 21.884], [0.908, 0.156, 21.695], [6.157, 0.156, 21.684], [8.917, 8.877, 18.297], [9.993, 5.41, 22.17], [0.812, 7.82, 16.5], [6.434, 4.957, 12.439], [1.365, 10.355, 14.512], [5.068, 8.854, 13.786], [5.101, 5.643, 15.659], [5.177, 1.438, 14.609], [2.204, 1.786, 12.911], [0.381, 4.339, 17.684], [8.004, 9.591, 14.675], [6.348, 10.431, 14.433], [6.135, 4.113, 16.14], [5.254, 9.344, 11.984], [3.569, 6.718, 15.474], [2.266, 5.255, 15.817], [4.934, 2.257, 13.003], [8.1, 0.239, 18.244], [10.457, 7.024, 17.956], [7.922, 8.779, 16.326], [5.236, 0.082, 17.994], [4.725, 8.346, 15.959], [4.247, 1.944, 16.041], [6.365, 3.073, 12.296], [3.888, 10.492, 14.062], [8.968, 1.823, 18.796]]}, "structure_after_r2SCAN": {"cell_angstrom": [10.5, 10.5, 29.0], "elements": "O O O O Si O Si O O O O O Si O O Si Si Si O Si Si O O O Si O Si O O Si O O O Si O O O O O Si Si O O Si O O O O O Si Si O O O O O O Si Si O Si O O O Si Si O O Si O O Si O O Hf Hf O O O O O O O O O Hf Hf O Hf O Hf Hf Hf Hf O O Hf O Hf O O O O O O O O Hf Hf O Hf Hf Hf O O O Hf O O O O O O Hf O Hf O O O O O O Hf Hf O O O Hf O O O O Hf Hf Ti O O Ti O Ti O O Ti O Ti O Ti O O O O O O O O Ti O Ti", "tags": "101100001101111010111001000011101101111100010001011101000000111001010010112112121122211212111222212212111212222211222221211211111212212111122212111111111111111111111111", "positions_angstrom": [[2.73, 7.385, 10.575], [8.443, 6.073, 7.844], [6.106, 3.766, 10.464], [4.448, 8.816, 9.399], [9.724, 2.888, 8.325], [2.887, 0.908, 8.03], [4.263, 3.494, 6.997], [10.034, 6.24, 5.834], [0.817, 9.149, 10.125], [0.381, 1.727, 17.424], [4.219, 4.968, 6.331], [6.825, 8.141, 13.948], [3.435, 1.824, 9.302], [5.13, 6.371, 10.342], [9.83, 5.956, 13.015], [7.697, 0.242, 5.855], [1.408, 2.5, 11.725], [8.454, 5.959, 6.211], [0.217, 7.486, 14.866], [10.227, 5.06, 11.714], [1.828, 4.341, 16.115], [3.634, 6.554, 8.192], [2.22, 6.694, 6.028], [10.472, 1.737, 11.691], [1.938, 1.7, 6.943], [7.77, 4.581, 5.62], [6.352, 8.117, 6.114], [4.83, 7.526, 5.97], [9.053, 3.935, 11.522], [5.214, 9.944, 10.288], [7.734, 1.844, 11.902], [3.028, 2.708, 6.241], [8.913, 8.782, 9.02], [9.057, 5.655, 9.299], [8.655, 2.882, 7.138], [9.098, 2.032, 9.554], [7.672, 5.83, 10.111], [10.129, 6.159, 10.476], [2.304, 2.224, 10.411], [9.062, 2.327, 11.15], [7.491, 9.409, 8.498], [9.236, 10.458, 5.411], [0.541, 7.594, 7.929], [2.559, 0.173, 13.28], [6.641, 9.567, 5.382], [3.904, 3.24, 8.59], [10.012, 4.357, 8.96], [6.744, 9.969, 9.793], [6.643, 8.289, 7.697], [4.014, 7.264, 9.6], [6.299, 5.368, 10.804], [2.485, 9.806, 11.93], [7.672, 0.173, 7.489], [1.028, 7.75, 12.415], [0.144, 10.117, 7.696], [0.609, 8.67, 5.528], [5.844, 3.1, 6.826], [0.024, 8.908, 8.777], [0.727, 7.261, 6.328], [7.322, 1.73, 5.303], [10.223, 7.51, 13.306], [8.173, 7.482, 17.649], [1.083, 4.114, 11.881], [1.306, 0.767, 5.771], [0.179, 10.134, 6.066], [1.792, 8.501, 11.24], [0.671, 2.4, 7.744], [9.23, 8.781, 13.177], [3.73, 6.478, 6.595], [7.495, 7.1, 5.568], [4.545, 0.903, 10.036], [7.357, 3.101, 6.209], [3.864, 7.696, 13.605], [1.249, 3.119, 15.24], [7.686, 7.584, 22.813], [1.622, 4.199, 19.087], [7.828, 5.658, 15.998], [8.834, 2.335, 23.24], [0.344, 9.966, 16.736], [9.16, 4.086, 21.428], [8.59, 3.812, 17.674], [2.604, 2.322, 19.273], [3.584, 5.831, 23.238], [1.186, 4.082, 21.235], [1.147, 9.334, 23.193], [1.513, 0.647, 18.928], [6.81, 7.564, 15.898], [8.835, 9.333, 23.241], [6.706, 4.065, 19.167], [6.435, 4.087, 21.228], [0.617, 1.221, 15.461], [4.267, 9.355, 17.671], [1.492, 7.511, 19.196], [7.686, 4.085, 22.814], [3.59, 9.338, 23.237], [6.394, 9.336, 23.182], [5.026, 9.337, 21.707], [2.593, 5.91, 19.194], [10.278, 9.335, 21.718], [3.589, 2.335, 23.237], [5.586, 7.673, 17.617], [3.906, 4.085, 21.42], [5.849, 3.785, 17.314], [9.39, 0.847, 14.663], [2.933, 0.586, 17.397], [3.91, 7.585, 21.428], [2.844, 3.828, 17.313], [5.025, 2.337, 21.707], [7.689, 0.583, 22.814], [1.145, 2.336, 23.195], [10.277, 2.336, 21.72], [2.439, 4.083, 22.818], [6.725, 0.532, 19.162], [2.587, 9.184, 18.969], [9.158, 7.588, 21.422], [6.389, 5.836, 23.185], [2.439, 7.585, 22.818], [6.436, 7.583, 21.226], [1.188, 7.588, 21.234], [5.469, 5.738, 19.627], [3.909, 0.588, 21.421], [10.54, 9.474, 19.481], [5.291, 2.355, 19.482], [2.444, 0.584, 22.819], [2.793, 8.06, 16.531], [6.697, 7.381, 19.218], [6.687, 3.168, 14.452], [10.539, 2.438, 19.641], [7.811, 2.308, 19.589], [1.142, 5.839, 23.186], [10.53, 5.783, 19.513], [8.832, 5.838, 23.237], [5.023, 5.834, 21.709], [4.152, 2.245, 17.7], [6.393, 2.338, 23.181], [5.229, 9.374, 19.543], [7.939, 5.69, 19.256], [9.322, 5.747, 17.753], [7.762, 9.257, 19.361], [9.162, 0.585, 21.428], [1.188, 0.584, 21.238], [6.437, 0.584, 21.228], [9.191, 9.256, 17.899], [10.273, 5.838, 21.713], [1.11, 8.492, 16.009], [6.442, 5.15, 12.418], [1.604, 10.133, 14.523], [5.282, 9.067, 13.608], [5.376, 5.956, 15.36], [5.304, 1.672, 14.311], [2.084, 1.718, 13.017], [0.636, 4.791, 17.205], [8.252, 9.946, 14.266], [6.544, 10.694, 14.15], [6.45, 4.458, 15.695], [5.279, 9.469, 11.83], [3.796, 6.963, 15.184], [2.513, 5.58, 15.327], [4.96, 2.432, 12.714], [8.398, 0.656, 17.818], [10.722, 7.573, 17.538], [8.21, 9.169, 15.917], [5.494, 0.511, 17.55], [5.004, 8.694, 15.602], [4.371, 2.315, 15.655], [6.483, 3.259, 12.195], [4.041, 10.662, 13.903], [9.226, 2.259, 18.334]]}, "run_times": ["melt and quench of 2 cells with the learned potential PET-MAD, 64 runs (168 atoms): 2,288 to 5,323 s each on 4 vCPUs (AMD EPYC, Intel Xeon).", "r²SCAN relaxation, 128 runs (168 atoms): 71 to 881 s each on 16 vCPUs (AMD EPYC, Intel Xeon).", "HSE06 single point, 4 runs (168 atoms): 429 to 846 s each on 16 vCPUs (AMD EPYC, Intel Xeon)."]}